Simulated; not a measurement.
{"formula": "Na2Ta4O11", "space_group": "R-3c", "property": "spin–orbit splittings at the band edges", "method": {"name": "r²SCAN with spin–orbit coupling", "program": "dft", "known_error": "In our tests on 11 semiconductors with no atom heavier than tellurium, r²SCAN's split-off energies were typically 5% under the measured ones (in Carrier and Wei, arXiv:cond-mat/0403409), while its gaps are usually too narrow, and its spin splittings have had only one test against measurement (Sakano et al., arXiv:1205.3005)."}, "notes": ["The bands, and so the gap, were made self-consistent with spin–orbit coupling, with no atom moved.", "The crystal has an inversion, which with time reversal keeps every level twofold, so no band's spins are split.", "Coordinates of k are in the reciprocal axes of the conventional cell.", "The remaining notes are on the crystal's structure and ground state.", "In a wide-gap oxide of Ti, V, Nb, Ta, Mo or W, the gap in r²SCAN is typically 0 to 15% below the measured edge of absorption, by our tests.", "With spin–orbit coupling a gap in r²SCAN is usually too narrow, so it needn't be nearer the real one than the gap without."], "caution": "The crystal's structure or ground state is in some doubt; see the notes after the results.", "values": {"r²SCAN_gap_without_the_coupling_eV": 4.01, "r²SCAN_gap_with_the_coupling_eV": 3.87, "valence_top_at": "Γ", "conduction_bottom_at": "zone-boundary point k = (0, 0.5, 1)", "valence_spin_splitting_meV": 0, "valence_spin_splitting_coefficient_α_eV_Å": 0, "conduction_spin_splitting_meV": 0, "conduction_spin_splitting_coefficient_α_eV_Å": 0}, "measured": ["Measured: band gap 4.3 eV (powder).", "Measured: band gap 4.1 eV (powder, UV-vis diffuse reflectance)."], "structure": {"cell": {"a": 6.212, "c": 36.685}, "sites": [["Na", "12c", 0, 0, 0.1655], ["Ta", "6b", 0, 0, 0], ["Ta", "18e", 0.3633, 0, 0.25], ["O", "12c", 0, 0, 0.0939], ["O", "18e", 0.752, 0, 0.25], ["O", "36f", 0.0319, 0.2775, 0.5307]], "relaxed_in": "r²SCAN", "starting_structure": "a measured one from the Crystallography Open Database"}, "ground_state": {"method": "r²SCAN", "program": "dft", "energy_above_hull_meV_per_atom": 0, "magnetic_order": "none"}, "notes_on_the_results": {"notes": ["Without the coupling, neither edge is a threefold level that lies clear of the other bands, so no split-off energy is given.", "The remaining notes are on the crystal's structure and ground state.", "The ground state's band edges weren't searched for again with spin–orbit coupling, so its gap with that may be too wide."]}, "run_times": {"this_property": ["r²SCAN+SOC single point with band energies (34 atoms, 32 k-points, with a search for the band edges over many further k-points): 17 s on 16 vCPUs (AMD EPYC)."]}}